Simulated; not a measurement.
{"formula": "Ni8ZnGe2", "space_group": "Immm", "property": "Bader charges", "method": {"name": "r²SCAN, with Bader's analysis of the density", "program": "our DFT code", "known_error": "In our tests on over 100 crystals, our DFT code's and VASP's mean charges of an element differed by 0.01 e in the median, and by about 0.3 e at most, in perchlorates, where our DFT code's match a calculation with all the electrons."}, "notes": ["A Bader charge is not an oxidation state: in a salt it's usually smaller, and in an alloy it also counts how the atoms share the space.", "Our own script averages the atoms' charges, and gives any maximum of the density on a bond between two like atoms of a non-metal or metalloid to those atoms.", "Electrons between the atoms, as in an electride, count as an atom's unless the density has a maximum there."], "structure": {"cell": {"a": 3.706, "b": 6.354, "c": 10.757}, "sites": [["Ni", "4g", 0, 0.2903, 0], ["Ni", "4i", 0, 0, 0.152], ["Ni", "8l", 0, 0.2288, 0.3384], ["Zn", "2b", 0, 0.5, 0.5], ["Ge", "4j", 0.5, 0, 0.3163]], "relaxed_in": "r²SCAN", "starting_structure": "a calculated one from the Alexandria database"}, "values": {"mean_charges_e": {"Ni": -0.07, "Zn": 0.28, "Ge": 0.14}, "mean_basin_volumes_Å3": {"Ni": 11.4, "Zn": 10.7, "Ge": 12.6}}, "ground_state": {"method": "r²SCAN", "program": "our DFT code", "energy_above_hull_meV_per_atom": 65, "magnetic_order": "none"}, "run_times": {"this_property": ["Our DFT code, r²SCAN single point with Bader charges (11 atoms, 800 k-points): 1.9 min on 4 vCPUs (Intel Xeon)."]}}